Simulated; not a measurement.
{"formula": "Sr2MnPtO6", "space_group": "I4/m", "property": "magnetic moments under pressure", "method": {"name": "r²SCAN+U (U = 1.7 eV on Mn), from cells of slightly less and more volume with the shape and atoms relaxed, at 0 K", "program": "dft", "known_error": "In our tests of r²SCAN on three strongly magnetic metals, the net moment's fall with pressure was within 12% of the measured one in two of them, but three times too small in YFe₂, and in 29 crystals whose d ln m/d ln V was 1 or more, another meta-GGA found no magnetic order in half, and typically differed by a factor of two in the rest."}, "notes": ["The values leave out spin–orbit coupling.", "The remaining notes are on the crystal's structure and ground state.", "r²SCAN+U can choose the wrong magnetic order, or give one to a crystal that really has none."], "caution": "Some of these results are doubtful; see the notes after them.", "values": {"log_moment_slope_with_log_volume": 3.27, "hydrostatic_bulk_modulus_GPa": 132}, "structure": {"cell": {"a": 5.433, "c": 8.023}, "sites": [["Sr", "4d", 0, 0.5, 0.25], ["Mn", "2a", 0, 0, 0], ["Pt", "2b", 0, 0, 0.5], ["O", "4e", 0, 0, 0.2469], ["O", "8h", 0.1943, 0.2934, 0]], "relaxed_in": "r²SCAN+U (U = 1.7 eV on Mn)", "starting_structure": "a calculated one from the Alexandria database"}, "ground_state": {"method": "r²SCAN+U", "program": "dft", "energy_above_hull_meV_per_atom": 68, "magnetic_order": "ferromagnetic", "kind_of_order_is_decided_in_this_method": false}, "notes_on_the_results": {"notes": ["With 0.5% less and more volume (steps of 0.005 in ln V), and the shape and atoms relaxed, in the same magnetic order, the pressure changes by +0.703 and −0.619 GPa, which is a bulk modulus of 132 GPa. Each 1% of volume changes a by 0.22% and c by 0.56%.", "The integral of the spin density's size, which is 0.40 μB per atom, changes by −1.48% when squeezed and by +1.79% when stretched, so d ln m/d ln V is 3.27. The net moment changes by −0.0506 and +0.0666 μB per formula unit.", "The usual steps of 2%, with a looser tolerance on the forces, were set aside, since their modulus differed from the one that their energies imply. The cause may be numerical, but these results may also hold only for small changes of volume. Even at the small step the two sides' moduli differ by about a tenth or more, so their mean is rough.", "Its elastic constants didn't settle whether the structure is mechanically stable, and these results are for it with its symmetry kept.", "The three cells that give the values were all relaxed in the DFT code. The run times, inputs and messages also cover those of the larger steps.", "The remaining notes are on the crystal's structure and ground state.", "The magnetic order is undecided, since the lowest states are too close to rank with confidence.", "The crystal comes out as a metal with its U, which suits insulators: a U favours moments, and an order of charges or orbitals that would open a gap can be missed."]}, "run_times": {"this_property": ["r²SCAN+U relaxation in a fixed cell, 7 runs (10 atoms, 9×9×9 k-mesh, spin-polarised): from 25 s to 49 s (both of those: 3 steps) on 16 vCPUs (Intel Xeon), summing to 4.6 min.", "r²SCAN+U relaxation in a fixed cell, 5 runs (10 atoms, 9×9×9 k-mesh, spin-polarised): from 21 s (2 steps) to 26 s (4 steps) on 16 vCPUs (Intel Xeon), summing to 2.0 min.", "Together these used 1.8 vCPU-hours."]}}